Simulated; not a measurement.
{"material": "amorphous Ge₂₂Sb₅Te₄₉Se₂₄", "nominal_atomic_percent": {"Ge": 22.0, "Sb": 5.0, "Se": 24.0, "Te": 49.0}, "how_its_cells_were_made": "A learned potential (a NEP) cooled 6 melts of about 100 atoms (starting temperature 1200 K) at 0.7 K/ps, under 0.3 GPa, and another, PET-MAD, annealed them. VASP, in r²SCAN+rVV10 without spin, then relaxed each glass's atoms and volume at 0 K. The melts were cooled under a load, which was chosen to bring six trial glasses near their measured densities. So fast a quench leaves more disorder than a real glass has, and the composition may really crystallise or unmix.", "cell": "Number 6 of 6. One cell's values scatter about the glass's.", "atoms_in_the_cell": {"Ge": 22, "Sb": 6, "Se": 24, "Te": 49}, "structure": {"method": "A learned potential's quench, last relaxed in r²SCAN+rVV10 by our DFT code.", "cubic_cell_side_angstrom": 15.034, "positions_angstrom": {"Ge": [[10.92, 6.64, 3.9], [7.37, 12.94, 3.81], [14.19, 7.91, 2.98], [13.34, 13.5, 13.71], [11.54, 3.51, 8.86], [4.15, 0.92, 14.03], [5.26, 11.45, 6.08], [5.52, 6.45, 1.88], [5.39, 5.7, 11.02], [11.68, 0.58, 7.2], [8.72, 9.23, 2.38], [6.37, 4.82, 5.04], [3.82, 14.14, 10.76], [1.75, 9.53, 5.09], [4.99, 2.83, 2.04], [6.57, 10.35, 1.58], [5.93, 12.86, 13.47], [1.76, 1.2, 1.84], [0.26, 3.53, 9.08], [2.43, 4.78, 11.69], [0.22, 14.85, 8.65], [5.98, 13.65, 6.98]], "Sb": [[14.29, 11.23, 7.36], [11.96, 1.54, 13.17], [0.38, 7.99, 13.56], [9.16, 5.83, 12.23], [13.11, 5.41, 11.53], [9.89, 3.03, 4.98]], "Se": [[6.61, 14.86, 4.98], [2.17, 2.07, 14.67], [13.63, 0.5, 14.9], [4.83, 1.17, 11.8], [5.65, 6.95, 4.22], [6.98, 3.33, 3.25], [8.71, 7.54, 4.11], [6.03, 1.98, 0.08], [10.89, 4.41, 3.01], [11.96, 6.83, 5.95], [13.11, 11.5, 14.95], [2.31, 2.94, 10.14], [12.96, 14.21, 8.69], [11.38, 14.05, 12.45], [13.37, 2.58, 10.23], [5.72, 12.53, 2.13], [3.77, 4.83, 1.58], [1.12, 9.39, 7.38], [1.29, 12.83, 7.97], [6.97, 7.29, 11.72], [7.48, 10.99, 5.18], [3.78, 1.14, 3.12], [4.41, 4.7, 12.97], [11.97, 7.84, 2.12]], "Te": [[0.87, 0.22, 11.21], [8.03, 3.26, 11.87], [3.14, 6.78, 10.15], [3.06, 6.18, 6.92], [0.24, 3.0, 2.96], [4.8, 9.86, 8.09], [0.54, 6.74, 1.09], [2.33, 7.04, 4.26], [10.67, 5.89, 9.72], [3.55, 13.43, 14.34], [9.01, 8.81, 7.86], [6.52, 7.75, 7.71], [10.76, 10.79, 2.85], [0.06, 12.65, 11.8], [0.9, 13.83, 1.94], [9.0, 8.01, 0.05], [7.79, 5.66, 0.79], [8.28, 12.92, 8.03], [12.92, 1.54, 3.31], [4.46, 8.76, 1.28], [7.93, 14.44, 14.1], [6.08, 12.41, 10.86], [3.34, 11.42, 4.33], [3.3, 10.07, 13.11], [0.42, 4.73, 13.26], [13.69, 13.99, 3.91], [2.45, 11.09, 10.74], [13.57, 9.84, 9.71], [4.28, 3.82, 6.28], [6.58, 3.9, 9.59], [4.38, 0.17, 8.23], [14.69, 6.04, 9.02], [0.58, 10.73, 14.51], [0.67, 1.86, 7.06], [6.99, 10.5, 13.99], [11.49, 4.83, 14.28], [9.39, 12.13, 13.55], [9.34, 9.36, 10.58], [9.5, 13.17, 2.31], [14.53, 6.44, 5.1], [11.23, 11.28, 10.15], [12.64, 7.89, 12.93], [10.88, 14.35, 5.13], [9.76, 1.58, 8.71], [8.64, 5.15, 6.35], [14.8, 10.38, 3.61], [8.05, 14.33, 10.39], [9.93, 2.51, 14.81], [12.46, 3.08, 6.33]]}}, "density": {"method": "The volume that VASP's r²SCAN+rVV10 gave after the learned potential's quench.", "known_error": "It was about 4% under the measured density in 32 chalcogenide glasses and films.", "g_per_cm3": 5.12}, "thermal_conductivity": {"method": "Calculated by the harmonic theory of Allen and Feldman, in r²SCAN+rVV10 without spin, by our plane-wave PAW DFT code. That relaxed the cell's atoms again at its volume, to 0.003 eV/Å, and found its force constants by perturbation theory, at 300 eV and Γ. They were interpolated to 4×4×4 wavevectors. The long-ranged forces of the Born charges are left out in this cell, where the filled and empty levels at that k-point, which may be a defect's, lie within 0.5 eV, and the levels there are smeared by 0.05 eV. A mode's diffusivity sums its couplings to the others by the heat flux, and we gave that sum's delta function a Gaussian's standard deviation of 0.3 meV, which is four spacings of the lower half of the modes. The modes have Bose–Einstein statistics, and the structure is frozen at every temperature. Anharmonicity, the long free paths of sound waves, any electrons' heat and a film's interfaces are left out.", "known_error": "It usually reads low, and it failed its check on changes. For about 35 chalcogenide glasses and films at room temperature, it gave a median of about 0.75 of the measured value, and 0.6 to 1.15 for eight in ten. Most bulk selenides read about 0.7, as did Ge₂Sb₂Te₅, the best-measured film, while one laboratory's films and two Te-rich glasses mostly read high. It followed the changes among bulk Ge–Ga–Se glasses, but among like tellurides it did worse than assuming none. Other temperatures are unchecked, and many such glasses soften or crystallise below 600 K.", "at_300_k_w_per_m_k": 0.12, "along_x_y_and_z_at_300_k_w_per_m_k": [0.138, 0.112, 0.112], "by_temperature_w_per_m_k": {"100 K": 0.113, "150 K": 0.117, "200 K": 0.119, "250 K": 0.12, "300 K": 0.12, "400 K": 0.121, "500 K": 0.121, "600 K": 0.121}}, "run_times": ["r²SCAN+rVV10 relaxation, perturbation theory and Allen–Feldman sums in our DFT code (101 atoms): 3,176 s on 16 vCPUs (AMD EPYC)."]}